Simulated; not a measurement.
{"formula": "BaYBS4", "space_group": "P2_1/m", "property": "lattice thermal conductivity", "of": {"temperature_K": 300}, "method": {"name": "harmonic phonons by finite displacements in r²SCAN", "program": "Our DFT code for the forces and phonopy 4.13 for the interpolation, with our own scripts for the force constants and sums", "known_error": "In our tests of r²SCAN, 11 of 136 crystals with a measured structure had an imaginary mode, and in 7 crystals whose lowest mode was at 20i to 73i cm⁻¹, VASP's lay within 9 cm⁻¹ of it."}, "notes": ["The remaining notes are on the crystal's structure and ground state.", "The gap in r²SCAN is typically 20 to 30% too narrow, by our tests."], "caution": "Some of these results are doubtful; see the notes after them.", "structure": {"cell": {"a": 6.126, "b": 6.415, "c": 8.344, "beta": 108.53}, "sites": [["Ba", "2e", 0.2181, 0.25, 0.4262], ["Y", "2e", 0.2715, 0.25, 0.9491], ["B", "2e", 0.7096, 0.25, 0.8168], ["S", "2e", 0.8937, 0.25, 0.0534], ["S", "2e", 0.8946, 0.25, 0.6628], ["S", "4f", 0.4916, 0.5098, 0.2249]], "relaxed_in": "r²SCAN", "starting_structure": "a calculated one from the Alexandria database"}, "values": {"conductivity_W_per_m_K": null}, "ground_state": {"method": "r²SCAN", "program": "our DFT code", "energy_above_hull_meV_per_atom": 35, "magnetic_order": "none"}, "notes_on_the_results": {"notes": ["No conductivity was calculated, since the Boltzmann equation needs every phonon to be real.", "There are imaginary modes at 4 of the 8 wavevectors that were calculated. The lowest calculated mode is 80i cm⁻¹ at Γ. It has 74% of its kinetic energy on S and 25% on Y, and moves the atoms mostly along b. S moves furthest. So the crystal would distort at 0 K, unless zero-point motion prevents it. Heat can make such a structure stable, which harmonic phonons can't show."]}, "run_times": {"this_property": ["Our DFT code, r²SCAN single point (14 atoms, 96 k-points): 16 s on 4 vCPUs (AMD EPYC).", "Our DFT code, r²SCAN single point, 109 runs: from 10 s (14 atoms, 96 k-points) to 31 s (28 atoms, 48 k-points) on 16 vCPUs, summing to 33 min.", "Our DFT code, r²SCAN DFPT permittivity and Born charges with their ground state (14 atoms, 60 k-points, further k-points of its own for the field's response): 28 s on 16 vCPUs (AMD EPYC).", "phonopy, phonon spectrum and thermal properties from given force constants (14 atoms): 3 s on 4 vCPUs (AMD EPYC).", "phonopy, phonon density of states from given force constants (14 atoms): 2 s on 4 vCPUs (AMD EPYC).", "Together these used 9.0 vCPU-hours."]}}